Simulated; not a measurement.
{"series": "HfO2 with 2 X on cation sites and 1 anion vacancy, in a cell of 32 formula units, with the dopants in quasi-random arrangement 2, stress-free", "what_changes": "the element X", "about": "These values are gathered from the members' own records, and the series may have further members that aren't given here. A pair of members is compared in the methods that have both. The methods disagree on it if two put it in opposite orders, each by more than any stated margin, and it's otherwise too close to tell if one is within that margin. Signs are counted likewise. A percentage is null where the mean size is within the margin. Agreement between methods doesn't show that they're right.", "quantities": [{"quantity": "the monoclinic (P2₁/c) phase's energy over the polar phase's, in meV per formula unit"}, {"quantity": "the tetragonal (P4₂/nmc) phase's energy over the polar phase's, in meV per formula unit"}, {"quantity": "the polar phase's gap, in eV", "methods_and_checks": ["DFT, from structures that the learned potential PET-MAD proposed. Each semilocal functional has its own relaxations, and any other method is a single point on those of r²SCAN+rVV10. The gap counts a defect's level. The nearest checks against measurements follow. The HSE06 gap, against a film of Hf0.5Zr0.5O2: 6% too high on 1 value (mark 10%). This met our marks."], "agreement": {"margin": 0.03, "all methods": {"on_each_pair's_order": {"agree": 2, "disagree": 0, "too_close_to_tell": 1}}}}, {"quantity": "the barrier to uniform reversal by the tetragonal structure, in meV per formula unit"}, {"quantity": "the barrier to uniform reversal across the cation planes, in meV per formula unit"}, {"quantity": "the barrier on the lowest free path found, in meV per formula unit"}, {"quantity": "the polarisation that reverses by the tetragonal structure, in μC/cm²", "methods_and_checks": ["DFT, from structures that the learned potential PET-MAD proposed. Each semilocal functional has its own relaxations, and any other method is a single point on those of r²SCAN+rVV10. The nearest checks against measurements follow, for r²SCAN+rVV10. The polarisation by the tetragonal route, against spontaneous ones inferred from Y-doped HfO2 films: 12% off on 3 values (mark 20%). This met our marks. That polarisation, against √3 times the remanent one of (111) HfO2 films with Ce, Y or Zr: 2.1 times as large on 5 values (mark 20%); the changes are 46% off; 2 of 2 go the right way. This missed our marks. A remanent value counts only the part of a film that is polar and switches."], "agreement": {"margin": 0.3, "all methods": {"on_each_pair's_order": {"agree": 2, "disagree": 1}}}}, {"quantity": "the polarisation that reverses across the cation planes, in μC/cm²", "methods_and_checks": ["DFT, from structures that the learned potential PET-MAD proposed. Each semilocal functional has its own relaxations, and any other method is a single point on those of r²SCAN+rVV10. The nearest checks against measurements follow, for r²SCAN+rVV10. The polarisation by the tetragonal route, against spontaneous ones inferred from Y-doped HfO2 films: 12% off on 3 values (mark 20%). This met our marks. That polarisation, against √3 times the remanent one of (111) HfO2 films with Ce, Y or Zr: 2.1 times as large on 5 values (mark 20%); the changes are 46% off; 2 of 2 go the right way. This missed our marks. A remanent value counts only the part of a film that is polar and switches."], "agreement": {"margin": 0.3, "all methods": {"on_each_pair's_order": {"agree": 3, "disagree": 0}}}}]}